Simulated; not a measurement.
{"formula": "AgCuAl2Te4", "space_group": "I-42m", "property": "point defect", "of": {"defect": "Cu on Ag's site"}, "method": {"name": "HSE06 supercell at one k-point, with the atoms held where r²SCAN+rVV10 left them after a search in PBEsol, and corrected for its size", "program": "VASP 6.6.1, with our DFT code for the band gap and the permittivities, and pydefect 0.10.1 for the correction"}, "notes": ["Charges from +2 to −2 were calculated, in a supercell of 48 atoms whose images lie 11.4 Å apart. There, at one mean-value k-point, away from Γ, VASP relaxed 15 defect structures with PBEsol, and then, with r²SCAN+rVV10, the best at each charge that the defect held. A relaxation stops, often at its first step in the second functional, once it is predicted to gain under 4 meV more in the first or 8 meV in the second, and that gain is counted. One that runs out of steps may have up to 50 meV left. The size correction (after Kumagai and Oba) uses a static permittivity of 9.5 to 10.0 by axis.", "VASP then ran HSE06 on one of the defect's structures and on the perfect cell, with the atoms held. Those are the states that were stable in r²SCAN or might become so, with any other spin that lay lowest in PBEsol but that neither of the two could hold, and the hybrid hasn't tested any other charge. The valence-band top is the perfect cell's highest level, moved by r²SCAN's step from its k-point to the true top, and the gap of 1.5 eV is HSE06's by our DFT code. These values leave out spin–orbit coupling, which narrows the ground state's gap by 0.17 eV.", "Where Cu has a partly filled d or f shell, its levels are less sure, since its structures and spins come from semilocal functionals, and a hybrid too can misplace such a shell.", "An electron that might trap itself beside it wasn't sought. Only the nearest neighbours are listed, so longer bonds may be left out.", "The remaining notes are on the crystal's structure and ground state.", "r²SCAN+rVV10 puts Cu's and Ag's filled d levels too high, so such a compound's gap is typically 0.6 to 1.1 eV too narrow, and can close.", "With spin–orbit coupling a gap in r²SCAN+rVV10 is usually too narrow, so it needn't be nearer the real one than the gap without."], "structure": {"cell": {"a": 6.072, "c": 12.382}, "sites": [["Ag", "2a", 0, 0, 0], ["Cu", "2b", 0, 0, 0.5], ["Al", "4d", 0, 0.5, 0.25], ["Te", "8i", 0.2368, 0.2368, 0.3747]], "relaxed_in": "r²SCAN+rVV10", "starting_structure": "a calculated one from the Alexandria database"}, "values": {"host_band_gap_eV": 1.49, "stable_charges": [0], "transition_levels": []}, "ground_state": {"method": "r²SCAN+rVV10", "program": "our DFT code", "energy_above_hull_meV_per_atom": 22, "magnetic_order": "none"}, "notes_on_the_results": {"notes": ["The defect is neutral at every Fermi level, with no level found in the gap. No positive state was found to be stable in the gap. No negative state was found to be stable in the gap.", "Counting from the valence-band top, the study from r²SCAN+rVV10's energies, in the same gap, has no level in the gap.", "At a charge of 0, it has 4 Te at 2.59 Å, where Ag had 4 Te at 2.74 Å."], "on_the_method": {"known_error": "This sort of defect wasn't checked systematically, but donors' levels deeper than 0.1 eV were 0.3 eV from measured ones on average, and anion vacancies' 0.5 eV."}}, "run_times": {"this_property": ["Our DFT code, r²SCAN single point, 2 runs (8 atoms): 7 s (36 k-points) and 14 s (200 k-points) on 4 vCPUs (AMD EPYC).", "Our DFT code, r²SCAN single point with band energies, 2 runs (8 atoms, 36 k-points): 10 s (bands at 14 k-points) and 15 s (bands at 49 k-points) on 4 vCPUs (AMD EPYC).", "Our DFT code, HSE06 single point with band energies (8 atoms, 75 k-points, bands at 3 k-points): 83 s on 16 vCPUs (AMD EPYC).", "Our DFT code, r²SCAN single point with band energies (8 atoms, 75 k-points, bands at 4 k-points): 8 s on 4 vCPUs (AMD EPYC).", "Our DFT code, r²SCAN DFPT Γ-point phonons, permittivity and Born charges with their ground state (8 atoms, 5×5×5 k-mesh, 9×9×9 k-mesh for the density and further k-points of its own for the field's response): 2.0 min on 16 vCPUs (AMD EPYC).", "pydefect, finite-size charge corrections, 12 runs: 2 to 3 s each on 4 vCPUs (AMD EPYC), summing to 25 s.", "Its runs, timed or not, include those on the perfect crystal, and the semilocal search for the defect's structures."]}}